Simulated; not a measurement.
{"material": "amorphous Al₅₄P₂₃Si₂₃ oxide", "family": "silicate glasses and oxynitrides", "design": {"base": "Al", "second": "Si", "second_percent": 23, "third": "P", "third_percent": 23, "fourth": null, "fourth_percent": 0, "nitrogen": 0}, "nominal_atomic_percent": {"Al": 18.98, "O": 64.85, "P": 8.08, "Si": 8.08}, "method": "One cell of this glass, which learned potentials quenched from the melt and DFT then relaxed. One cell's values scatter about the glass's. Springs kept the hot anions from pairing. So fast a quench leaves more disorder than a real glass has, and the composition may really crystallise or unmix. VASP then calculated the cells in r²SCAN+rVV10 at one k-point, without spin. A cell counts as relaxed if no force is over 0.15 eV/Å. A learned potential proposes how the ions follow a strain or a field, and directions in which it slides are pinned. That can leave one cell's modulus a fifth too high. The moduli are Voigt's averages, an upper bound. Neighbours are counted within 1.32 times the cation's usual distance to its three nearest anions, and their means are over the cations. The mean bond length averages each kind of bond's median. The formation energy is from the elements' crystals and molecules, whose runs had their own cutoff and k-meshes, with no correction. The electrons' responses are plain r²SCAN's. The spectrum is of independent electrons on a finer mesh, with the empty bands raised by HSE06's shift. Tauc's line is fitted where α is 30,000 to 200,000 per cm, and no gap is given where it ends well below the cells' lowest transitions. The index is at 633 nm, from ε∞ in a finite field, with that spectrum's dispersion.", "check_against_measurements": {"summary": "Against measurements on dense films and bulk glasses of oxides and oxynitrides, this method's mean error, and its root-mean-square error in a change, were: density 1% low and 5% (45 cases); Young's modulus 18% low and 21% (29 cases); index 1% high and 3% (34 cases); dielectric constant κ 3% low and 37% (76 cases); Tauc gap 13% low and 23% (31 cases, and 1 with no value). Over amorphous materials of all sorts, they were 1% high and 2% for 50 bond lengths, and 1% high and 13% for 53 coordination numbers. No formation energy or thermal conductivity was compared.", "properties": {"density": {"bar": "met", "least_change_taken_as_resolved": "12%"}, "Young's modulus": {"bar": "missed, with an error in a change of 21% (23% among films), against a bar of 11% and 64% for predicting no change", "least_change_taken_as_resolved": "26%"}, "refractive index": {"bar": "missed, with an error in a change of 4.1% among films, against a bar of 3.5% and 19% for predicting no change", "least_change_taken_as_resolved": "7%"}, "dielectric constant κ": {"bar": "missed, with an error in a change of 37% (45% among films), against a bar of 15% and 90% for predicting no change", "least_change_taken_as_resolved": "45%"}, "Tauc gap": {"bar": "missed, with an error in a change of 23%, against a bar of 9% and 39% for predicting no change", "least_change_taken_as_resolved": "26%"}, "mean bond length": {"bar": "missed, with an error in a change of 2.7% among films, against a bar of 2% and 22% for predicting no change", "least_change_taken_as_resolved": "4%"}, "mean coordination number": {"bar": "missed, with an error in a change of 13% (15% among films), against a bar of 10% and 69% for predicting no change", "least_change_taken_as_resolved": "17%"}}}, "atoms_in_the_cell": {"Al": 18, "O": 63, "P": 8, "Si": 8}, "density_g_per_cm3": 2.616, "youngs_modulus_gpa": 80.696, "mean_coordination": 4.235, "mean_bond_length_angstrom": 1.69, "formation_energy_ev_per_atom": -2.945, "bulk_modulus_gpa": 61.444, "shear_modulus_gpa": 31.495, "failures": [], "structure_from_the_learned_potential": {"cubic_cell_side_angstrom": 10.754, "positions_angstrom": {"Al": [[2.281, 10.647, 10.164], [10.306, 9.94, 3.25], [7.992, 8.903, 1.408], [2.52, 8.82, 2.986], [3.277, 4.698, 6.531], [7.619, 1.154, 5.055], [6.27, 3.283, 7.042], [6.059, 6.968, 2.936], [0.08, 1.585, 9.747], [6.235, 2.616, 10.442], [0.693, 1.929, 1.761], [1.892, 4.384, 3.432], [5.036, 0.333, 6.612], [0.176, 1.564, 4.452], [9.053, 3.707, 5.678], [10.419, 7.661, 1.859], [5.841, 7.253, 0.085], [8.407, 8.382, 7.841]], "O": [[9.282, 0.917, 9.363], [5.393, 6.377, 9.362], [6.488, 8.119, 1.567], [3.442, 0.965, 6.74], [5.738, 3.71, 3.473], [10.556, 10.263, 4.942], [2.199, 3.393, 6.977], [9.159, 8.784, 2.673], [5.434, 9.034, 10.279], [3.653, 4.947, 8.171], [1.587, 0.625, 8.695], [2.454, 6.258, 6.248], [0.524, 7.712, 5.507], [6.453, 0.74, 9.874], [9.146, 7.725, 0.423], [7.199, 8.196, 6.565], [6.3, 1.593, 6.34], [2.284, 8.871, 10.093], [0.731, 1.574, 6.483], [10.459, 2.805, 0.455], [5.186, 10.264, 8.144], [0.843, 7.272, 0.604], [7.341, 6.185, 10.733], [9.586, 5.241, 10.52], [5.661, 2.224, 1.275], [9.868, 9.031, 7.226], [6.972, 1.413, 3.482], [1.625, 9.783, 6.661], [7.828, 9.468, 9.041], [7.816, 10.173, 5.217], [10.49, 0.847, 2.804], [4.0, 0.343, 10.207], [9.204, 2.015, 5.089], [5.089, 4.254, 6.081], [6.657, 8.223, 4.106], [0.806, 8.842, 2.693], [9.99, 6.109, 2.512], [1.321, 5.95, 4.024], [2.96, 6.39, 10.562], [10.657, 3.964, 6.334], [7.502, 5.972, 2.782], [0.294, 2.94, 8.595], [2.494, 1.847, 2.036], [5.402, 9.749, 5.569], [4.388, 1.584, 3.627], [8.993, 4.843, 4.392], [3.243, 4.215, 4.606], [5.041, 6.132, 4.114], [0.669, 3.093, 3.358], [4.999, 6.266, 1.429], [8.209, 10.448, 0.716], [5.778, 3.483, 8.808], [8.836, 6.911, 8.791], [4.404, 4.259, 10.658], [7.881, 3.138, 10.527], [8.807, 4.006, 2.055], [7.827, 3.842, 6.804], [1.022, 0.748, 0.302], [3.282, 10.343, 2.786], [2.726, 4.76, 1.95], [2.006, 1.039, 4.357], [3.074, 8.054, 1.546], [2.773, 7.975, 4.469]], "P": [[6.759, 9.041, 5.357], [3.011, 1.029, 3.213], [8.714, 6.512, 10.246], [5.233, 10.374, 9.64], [2.262, 7.677, 0.304], [8.806, 5.278, 2.969], [1.81, 6.941, 5.067], [0.765, 3.057, 7.167]], "Si": [[4.853, 4.607, 4.458], [0.209, 9.207, 6.123], [5.751, 2.204, 2.858], [9.139, 3.786, 0.468], [3.747, 5.363, 0.917], [1.969, 0.528, 7.105], [8.108, 0.008, 9.911], [4.823, 4.904, 9.182]]}}, "structure_relaxed_by_dft": {"cubic_cell_side_angstrom": 10.767, "positions_angstrom": {"Al": [[2.274, 10.652, 10.171], [10.313, 9.954, 3.253], [8.002, 8.922, 1.408], [2.521, 8.833, 2.983], [3.281, 4.7, 6.538], [7.64, 1.152, 5.075], [6.272, 3.278, 7.044], [6.07, 6.979, 2.944], [0.078, 1.591, 9.756], [6.226, 2.625, 10.461], [0.692, 1.932, 1.755], [1.892, 4.394, 3.427], [5.045, 0.326, 6.625], [0.186, 1.569, 4.448], [9.073, 3.703, 5.673], [10.426, 7.677, 1.857], [5.85, 7.271, 0.089], [8.417, 8.39, 7.853]], "O": [[9.282, 0.94, 9.367], [5.399, 6.387, 9.385], [6.505, 8.127, 1.575], [3.451, 0.956, 6.74], [5.727, 3.718, 3.461], [10.573, 10.27, 4.945], [2.196, 3.405, 6.985], [9.168, 8.801, 2.67], [5.454, 9.045, 10.291], [3.667, 4.945, 8.178], [1.589, 0.621, 8.699], [2.456, 6.256, 6.241], [0.533, 7.716, 5.515], [6.452, 0.738, 9.893], [9.161, 7.739, 0.423], [7.214, 8.204, 6.575], [6.313, 1.583, 6.355], [2.273, 8.872, 10.111], [0.741, 1.58, 6.487], [10.466, 2.811, 0.453], [5.19, 10.288, 8.165], [0.846, 7.269, 0.616], [7.349, 6.206, 10.752], [9.587, 5.254, 10.538], [5.658, 2.21, 1.279], [9.881, 9.033, 7.237], [6.981, 1.427, 3.509], [1.625, 9.795, 6.66], [7.837, 9.491, 9.041], [7.823, 10.182, 5.221], [10.517, 0.844, 2.805], [3.996, 0.321, 10.225], [9.229, 2.008, 5.094], [5.088, 4.241, 6.08], [6.668, 8.225, 4.123], [0.805, 8.859, 2.689], [9.987, 6.133, 2.521], [1.329, 5.963, 4.017], [2.961, 6.397, 10.577], [10.664, 3.958, 6.349], [7.507, 5.973, 2.81], [0.307, 2.934, 8.602], [2.494, 1.84, 2.038], [5.415, 9.752, 5.586], [4.387, 1.586, 3.633], [9.022, 4.837, 4.389], [3.238, 4.223, 4.607], [5.043, 6.14, 4.115], [0.675, 3.1, 3.36], [5.005, 6.277, 1.433], [8.219, 10.464, 0.709], [5.794, 3.488, 8.812], [8.841, 6.93, 8.813], [4.425, 4.264, 10.668], [7.873, 3.15, 10.547], [8.821, 4.026, 2.056], [7.825, 3.838, 6.777], [1.017, 0.753, 0.295], [3.282, 10.358, 2.809], [2.732, 4.757, 1.945], [2.01, 1.053, 4.365], [3.072, 8.057, 1.546], [2.767, 7.985, 4.466]], "P": [[6.771, 9.048, 5.368], [3.012, 1.035, 3.219], [8.72, 6.528, 10.265], [5.237, 10.383, 9.659], [2.259, 7.68, 0.308], [8.816, 5.29, 2.976], [1.813, 6.947, 5.066], [0.77, 3.057, 7.175]], "Si": [[4.85, 4.613, 4.458], [0.207, 9.213, 6.131], [5.755, 2.202, 2.865], [9.142, 3.791, 0.469], [3.758, 5.368, 0.917], [1.975, 0.526, 7.108], [8.111, 0.019, 9.915], [4.842, 4.909, 9.187]]}}, "run_times": ["melt and quench on the learned potential PET-MAD-S 1.6 (with VASP's single points, to correct its pressure), 6 runs (97 to 102 atoms): 7,301 to 9,218 s each on 4 vCPUs (AMD EPYC).", "r²SCAN+rVV10 relaxation in VASP, 6 runs (97 to 102 atoms): 238 to 411 s each on 16 vCPUs (AMD EPYC, Intel Xeon).", "r²SCAN response to a field in VASP, 4 runs (97 to 102 atoms): 539 to 1,636 s each on 16 vCPUs (AMD EPYC, Intel Xeon).", "r²SCAN+rVV10 force constants in VASP, 4 runs (97 to 102 atoms): 433 to 1,161 s each on 16 vCPUs (AMD EPYC, Intel Xeon).", "r²SCAN+rVV10 elastic constants in VASP, 6 runs (97 to 102 atoms): 563 to 1,877 s each on 16 vCPUs (AMD EPYC, Intel Xeon).", "HSE06 levels in VASP, 4 runs (97 to 102 atoms): 89 to 182 s each on 16 vCPUs (AMD EPYC, Intel Xeon).", "r²SCAN optical spectrum in VASP, 4 runs (97 to 102 atoms): 284 to 1,060 s each on 16 vCPUs (AMD EPYC, Intel Xeon).", "r²SCAN response to a field in VASP (again, by damped steps, as the Born charges had missed their sum rule), 2 runs (97 to 102 atoms): 2,778 to 3,059 s each on 16 vCPUs (AMD EPYC, Intel Xeon)."]}